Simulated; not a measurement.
{"formula": "Ce3NdPm2N6", "space_group": "C2/m", "property": "band gap", "method": {"name": "HSE06, without phonons or spin–orbit coupling", "program": "our DFT code", "known_error": "In our tests HSE06 left no gap in two magnets that are measured to have one of about 1 eV or more."}, "notes": ["The calculation keeps the crystal's symmetry, so it could miss a gap that needs orbitals or charges to order, or atoms to pair.", "The remaining notes are on the crystal's structure and ground state.", "Nd and Pm are calculated as trivalent, with their 4f electrons held in the core, so those moments and levels are left out. Their PAW files are pslibrary's, regenerated with an added f projector that was set by agreement with VASP.", "r²SCAN leaves the 4f electron of trivalent Ce at the Fermi level, which can make an insulator a metal. A partly filled 4f shell has several states in r²SCAN, and a calculation can end in one that is up to 0.1 eV per atom above the lowest.", "r²SCAN can give a metal moments that are too large, or that the real one lacks, and can choose the wrong order."], "values": {"band_gap_eV": 0.0, "sizes_of_the_largest_moments_within_atomic_spheres_μB": {"Ce": 0.77}}, "structure": {"cell": {"a": 6.229, "b": 10.79, "c": 6.234, "beta": 109.43}, "sites": [["Ce", "2a", 0, 0, 0], ["Ce", "4g", 0, 0.3331, 0], ["Nd", "2d", 0, 0.5, 0.5], ["Pm", "4h", 0, 0.1667, 0.5], ["N", "4i", 0.2509, 0, 0.7594], ["N", "8j", 0.2458, 0.1677, 0.2404]], "relaxed_in": "r²SCAN", "starting_structure": "a calculated one from the Alexandria database"}, "ground_state": {"method": "r²SCAN", "program": "our DFT code", "energy_above_hull_meV_per_atom": 0, "band_gap_eV": 0.0, "magnetic_order_without_the_4f_moments_of_Nd_and_Pm": "antiferromagnetic"}, "run_times": {"this_property": ["Our DFT code, HSE06 single point with band energies (24 atoms, 45 k-points, bands at 11 k-points, spin-polarised): 1.7 h on 16 vCPUs (Intel Xeon).", "Our DFT code, HSE06 single point with band energies (24 atoms, 45 k-points, bands at 11 k-points, spin-polarised): 40 min on 32 vCPUs (Intel Xeon).", "Our DFT code, PBEsol+U single point, 2 runs (24 atoms, 9 k-points, spin-polarised): 27 to 40 s each on 4 vCPUs (Intel Xeon).", "Our DFT code, PBEsol+U search for the lowest filling of the orbitals (24 atoms, 9 k-points, spin-polarised, light settings): 87 s on 4 vCPUs (Intel Xeon).", "Together these used 48 vCPU-hours."]}}